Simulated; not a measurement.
{"formula": "CuAu12Al6", "space_group": "R-3", "property": "plasma frequency and Fermi velocity", "method": {"name": "r²SCAN", "program": "The DFT code and BoltzTraP2 26.3.1", "known_error": "In our tests on 28 metals, its plasma frequencies missed the measured ones by 13% in the median and were mostly too high, most of all in the magnets Fe and FeSn, at 1.7 and 2.6 times the measured."}, "notes": ["BoltzTraP2 interpolated the bands from 2754 irreducible k-points. The sums over the Fermi surface are at 300 K, without spin–orbit coupling. The plasma frequency is Drude's, unscreened. All electrons are taken to have one mean free path λ, which isn't calculated. Correlations that make electrons heavier are left out."], "caution": "The crystal's structure or ground state is in some doubt; see the notes after the results.", "values": {"plasma_frequency_eV": 4.6, "rms_fermi_velocity_1e5_m_per_s": 6.12, "resistivity_times_mean_free_path_1e-16_ohm_m2": 15.5, "lowest_plasma_frequency_eV": 4.52, "highest_plasma_frequency_eV": 4.75, "resistivity_times_mean_free_path_along_best_axis_1e-16_ohm_m2": 14.9, "resistivity_times_mean_free_path_along_worst_axis_1e-16_ohm_m2": 15.9}, "structure": {"cell": {"a": 12.746, "c": 6.894}, "sites": [["Cu", "3a", 0, 0, 0], ["Au", "18f", 0.0333, 0.1497, 0.3277], ["Au", "18f", 0.0539, 0.237, 0.9152], ["Al", "18f", 0.0472, 0.7489, 0.4254]], "relaxed_in": "r²SCAN", "starting_structure": "a calculated one from the Alexandria database"}, "ground_state": {"method": "r²SCAN", "program": "dft", "energy_above_hull_meV_per_atom": 82, "magnetic_order": "none"}, "notes_on_the_results": {"notes": ["The plasma frequency is 4.52 eV in the ab plane and 4.75 along c, with a root mean square of 4.60. On their own k-mesh, these sums have 0.37 states per eV and atom at the Fermi level.", "The resistivity times λ is 15.9 × 10⁻¹⁶ Ω m² in the ab plane and 14.9 along c, with a harmonic mean of 15.5.", "The remaining notes are on the crystal's structure and ground state.", "The crystal's relaxation moved far from the starting structure."]}, "run_times": {"this_property": ["r²SCAN single point with band energies, 13 runs (19 atoms, 135 k-points): from 19 s (bands at 50 k-points) to 2.0 min (bands at 688 k-points) on 16 vCPUs (Intel Xeon), summing to 18 min.", "BoltzTraP2, band interpolation and Boltzmann transport, 5 runs (19 atoms, 6 bands): from 6 s (354 irreducible k-points) to 51 s (2,754 irreducible k-points) on 4 vCPUs, summing to 86 s.", "Together these used 4.9 vCPU-hours."]}}